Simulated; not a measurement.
{"formula": "HfIn3", "space_group": "I4/mmm", "property": "optical response and colour of a metal", "method": {"name": "r²SCAN", "program": "dft", "known_error": "In our tests on 21 metals, its reflectance near 633 nm missed the measured one by 4 percentage points in the median, but by 19 to 28 in copper, TiN and AuAl₂, and in an earlier test by 38 in VN."}, "notes": ["The spectrum is that of independent particles, without local fields or spin–orbit coupling. The free electrons' damping isn't calculated, but taken as 0.1 eV. The transitions between bands are smeared by 0.1 eV, and their lifetimes, which would smooth peaks and dips, are left out.", "A reflectance is a flat surface's at normal incidence, and the colour is that of its mirror reflection in daylight. They and ε are means over polarisations. The film is free-standing and has that mean ε, and the sunlight is AM1.5G. The sphere is far smaller than the wavelength, and a value for a range is a mean over photon energy.", "The lowest plasmon is taken as the first energy at which ε₁ rises through zero with an ε₂ under 2, or under 5 if that zero is sharp. The strongest peak of energy loss can lie far higher. Over 8 eV ε₁ often grazes zero, so the plasmon can be many eV wide, and another zero could have counted. Its energy hasn't been tested against measurement."], "caution": "The crystal's structure or ground state is in some doubt; see the notes after the results.", "values": {"unscreened_plasma_energy_of_free_electrons_eV": 4.77, "least_unscreened_plasma_energy_over_polarisations_eV": 4.46, "polarisation_of_plasmon_and_onset": "none, as they are those of the mean ε", "lowest_plasmon_eV": 12.5, "interband_onset_eV": null, "reflectance_percent": {"450 nm": 64, "550 nm": 64, "633 nm": 61, "650 nm": 60}, "permittivity_at_633_nm": {"ε1": 19, "ε2": 42}, "interband_ε2": {"0.5 eV": 17, "0.75 eV": 15, "1 eV": 13, "1.25 eV": 18, "1.5 eV": 24, "2 eV": 43, "3 eV": 25, "5 eV": 8.2}, "colour_CIELAB": {"L*": 84, "a*": -1, "b*": 0, "C*": 1}, "sunlight_absorbed_by_an_opaque_piece_percent": 41, "daylight_through_a_10_nm_film_percent": 9, "width_of_hyperbolic_range_eV": 0.0, "absorption_of_a_small_sphere_in_water_um2_per_um3": {"400 to 700 nm": 7.7, "700 to 1350 nm": 3.4}, "mean_interband_ε2_from_800_to_2500_nm": 17}, "structure": {"cell": {"a": 4.243, "c": 9.794}, "sites": [["Hf", "2a", 0, 0, 0], ["In", "2b", 0, 0, 0.5], ["In", "4d", 0, 0.5, 0.25]], "relaxed_in": "r²SCAN", "starting_structure": "a calculated one from the Alexandria database"}, "ground_state": {"method": "r²SCAN", "program": "dft", "energy_above_hull_meV_per_atom": 41, "magnetic_order": "none"}, "notes_on_the_results": {"notes": ["The free electrons' plasma energy is 4.77 eV (4.9 across c and 4.5 along c). The mean ε₁ first rises through zero at 0.88 eV, but with an ε₂ of 18 that is too damped to count as a plasmon. The lowest zero that is sharp, or has little loss, is the plasmon at 12.50 eV.", "Up to 8 eV, the mean ε₂ of the transitions between bands has a local peak of 44 at 2.1 eV. It is already over 1 at 0.3 eV, the lowest energy that is looked at, so no onset is given. A clear window, in which it stays under 1 just above the plasmon, is looked for only where the plasmon lies under 5 eV.", "At 633 nm, depending on the polarisation, it reflects 59% across c and 66% along c, a contrast of 7 points.", "Between 0.5 and 5 eV, a small sphere of it in water absorbs with its most prominent peak at 0.92 eV, where its cross-section for each volume is 4.9 μm² per μm³ and ε is −0.62 + 18i for the polarisation that absorbs most. By 5 eV that cross-section has risen further, to 51. The sphere's plasmon needs ε₁ near −3.5 and a small ε₂.", "From 2.06 eV to 2.42 eV, ε₁ is negative for one polarisation and positive for another, and that is the widest of several such stretches. But to count as hyperbolic it has to be larger in size than ε₂ in both, and no such range is 0.05 eV wide. Within that stretch it comes nearest at 2.20 eV, where ε is 8.6 + 43i across c and −7.6 + 40i along c.", "The remaining notes are on the crystal's structure and ground state.", "Learned potentials relaxed some other structures of this formula and put them higher, and DFT didn't calculate them, so one may still be lower."]}, "run_times": {"this_property": ["r²SCAN single point with independent-particle optics (4 atoms, 800 k-points, 400-point k-mesh for the optics, 64 bands, k·p interpolation between the k-points): 33 s on 4 vCPUs (AMD EPYC)."]}}